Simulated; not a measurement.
{"material": "P6₃/mmc Sr(0001) on P6₃/mmc Nb₂AlC(0001)", "family": "joints between two conductors", "design": {"substrate": "Nb2AlC", "film": "Sr", "fit": 1}, "method": "One abrupt interface between two stoichiometric slabs in vacuum, at 0 K, with the film strained to the substrate. Indices are on the axes of each space group's standard setting. Each crystal was relaxed beforehand in r²SCAN+rVV10 in VASP. The learned potential PET-MAD ranked its faces and endings, and with D3 chose the arrangement, and but for magnetic metals and some other magnets set the film's thinning and inner displacements and each slab's far face, which DFT holds as they are. r²SCAN+rVV10 in our DFT code (PAW, 480 eV, dipole correction) relaxed up to 6 Å on each side of the interface, and the same atoms of each slab alone, for up to three pairs of endings. The values are those of the pair with the highest work of separation less the cost of its two cuts, which is the potential's less what the bare slabs gain in DFT.", "check_against_measurements": {"summary": "The works were compared with published values for 30 pairs. The 6 pairs of solid elements, whose values rest on estimated surface energies, were 0.27 J/m² off (root mean square), but the 24 of a metal on a carbide, nitride or boride, mostly measured as liquid drops and then raised by 28% (the median by which the solid metals' calculated surface energies exceed their liquids' measured surface tensions), were 1.3 J/m² too high on average, and their differences hardly beat predicting none (1.15 against 1.26 J/m²). The work functions of 41 faces, nearly all of elements, were 0.31 eV off, and 0.11 eV too low on average. Works between other compounds, and the distance, are unchecked. About a fifth of the library was added after this comparison: most of its magnets, ordered alloys and semimetals, every crystal of over 24 atoms, and those with Pr, Nd or a noble gas.", "properties": {"work of separation": {"bar": "missed, with an error in a change of 1.18 J/m², against a bar of 0.45 and 1.44 for predicting no change", "least_change_taken_as_resolved": "1.45 J/m²"}, "contact potential": {"bar": "missed, with an error in a change of 0.41 eV, against a bar of 0.30 and 0.82 for predicting no change", "least_change_taken_as_resolved": "0.45 eV"}}}, "warnings": ["Nothing tests how far the two crystals would react in time, or whether this interface could be grown. Other faces, endings or oxygen contents can give very different values."], "substrate": {"formula": "Nb2AlC", "space_group": "P6_3/mmc", "lattice_lengths_A": [3.097, 3.097, 13.922], "face": "(0001)", "cells_in_the_ending": 1, "outer_planes_before_relaxing": "Nb, C at 1.3 Å, Nb at 2.5 Å", "on_the_relaxed_bare_face": "each element's outermost atom lies at a depth of 0.0 Å for Nb, 1.2 Å for C and 4.7 Å for Al", "bare_work_function_eV": 4.83}, "film": {"formula": "Sr", "space_group": "P6_3/mmc", "lattice_lengths_A": [4.275, 4.275, 7.102], "face": "(0001)", "cells_in_the_ending": 1, "outer_planes_before_relaxing": "Sr, Sr at 3.6 Å", "note": "The lattice lengths are the unstrained crystal's, and the bare levels the strained film's.", "bare_work_function_eV": 2.87}, "fit": "7 cells of Sr(0001) on 13 of Nb₂AlC(0001), with [1-540] along [7-5-20], in 108.0 Å² and 132 atoms; the film is strained by −1.3% and −1.3% in the plane and +0.2% along its normal", "values": {"work_of_separation_J_per_m2": 2.08, "shortest_distance_across_A": 3.14, "contact_potential_eV": -1.96}, "standard_errors": {}, "definitions": {"work_of_separation_J_per_m2": "The energy to part the interface into two relaxed slabs, with the film still strained.", "shortest_distance_across_A": "The shortest distance between an atom of the substrate and one of the film.", "contact_potential_eV": "The film's work function less the substrate's, on the bare faces that join."}, "search": ["the learned potential PET-MAD, with D3's dispersion, relaxed 32 placings of 2 pairs of endings, and has a work of separation of 2.10 J/m² for this one", "Nb₂AlC ends, before relaxing and in one cell of its face, in Nb, C at 1.3 Å, Nb at 2.5 Å", "Sr ends, before relaxing and in one cell of its face, in Sr, Sr at 3.6 Å"], "other_endings": ["in the same DFT with Nb₂AlC ending in Al, Nb at 2.2 Å, which ranks 0.39 J/m² behind: contact potential −1.34 eV and work of separation 1.68 J/m², with a bare work function of 4.21 eV for Nb₂AlC and Sr–Al nearest across (its joined cell's furthest atom, of Al, moved 0.46 Å)"], "bonding": "shortest distance across 3.14 Å (Sr–Nb, the film's atom first); contacts within 1.17 times their covalent radii and 0.7 Å of both atoms' shortest: Sr–Nb 15.7 per nm² at 3.14–3.95 Å", "structure": {"cell_A": [[-3.097, 10.727, 0.0], [-7.741, -8.045, 0.0], [0.0, 0.0, 38.4]], "symbols": "Al Nb C Nb Al Nb C Nb Al Nb C Nb Al Nb C Nb Al Nb C Nb Al Nb C Nb Al Nb C Nb Al Nb C Nb Al Nb C Nb Al Nb C Nb Al Nb C Nb Al Nb C Nb Al Nb C Nb Al Nb C Nb Al Nb C Nb Al Nb C Nb Al Nb C Nb Al Nb C Nb Al Nb C Nb Al Nb C Nb Al Nb C Nb Al Nb C Nb Al Nb C Nb Al Nb C Nb Al Nb C Nb Al Nb C Nb Sr Sr Sr Sr Sr Sr Sr Sr Sr Sr Sr Sr Sr Sr Sr Sr Sr Sr Sr Sr Sr Sr Sr Sr Sr Sr Sr Sr", "substrate_atoms": 104, "positions_from_the_learned_potential_A": [[-6.19, -3.58, 6.62], [-4.65, -4.47, 8.83], [-6.19, -5.36, 10.07], [-6.19, -3.58, 11.32], [-4.64, -4.47, 13.55], [-6.17, -3.58, 15.79], [-6.18, -5.37, 17.06], [-4.65, -4.48, 18.29], [-7.74, -0.9, 6.62], [-6.19, -1.79, 8.83], [-7.74, -2.68, 10.07], [-7.74, -0.89, 11.32], [-6.19, -1.79, 13.55], [-7.74, -0.89, 15.78], [-7.73, -2.69, 17.03], [-6.22, -1.82, 18.27], [-9.29, 1.79, 6.62], [-7.74, 0.89, 8.83], [-9.29, 0.0, 10.07], [-9.29, 1.79, 11.32], [-7.74, 0.89, 13.55], [-9.28, 1.79, 15.8], [-9.28, 0.01, 17.06], [-7.73, 0.87, 18.28], [-4.64, -0.9, 6.62], [-3.1, -1.79, 8.83], [-4.65, -2.68, 10.07], [-4.64, -0.89, 11.32], [-3.1, -1.79, 13.55], [-4.65, -0.9, 15.8], [-4.63, -2.69, 17.08], [-3.09, -1.79, 18.3], [-6.19, 1.79, 6.62], [-4.65, 0.89, 8.83], [-6.19, 0.0, 10.07], [-6.19, 1.79, 11.32], [-4.64, 0.89, 13.55], [-6.2, 1.78, 15.79], [-6.19, -0.01, 17.08], [-4.64, 0.91, 18.28], [-7.74, 4.47, 6.62], [-6.19, 3.57, 8.83], [-7.74, 2.68, 10.07], [-7.74, 4.47, 11.32], [-6.19, 3.58, 13.55], [-7.74, 4.46, 15.8], [-7.74, 2.68, 17.08], [-6.17, 3.59, 18.28], [-3.09, 1.79, 6.62], [-1.55, 0.89, 8.83], [-3.1, 0.0, 10.07], [-3.1, 1.79, 11.32], [-1.55, 0.89, 13.55], [-3.11, 1.77, 15.78], [-3.1, -0.02, 17.07], [-1.57, 0.92, 18.26], [-4.64, 4.47, 6.62], [-3.1, 3.57, 8.83], [-4.65, 2.68, 10.07], [-4.64, 4.47, 11.32], [-3.1, 3.58, 13.55], [-4.65, 4.47, 15.78], [-4.65, 2.68, 17.05], [-3.08, 3.59, 18.2], [-6.19, 7.15, 6.62], [-4.65, 6.26, 8.83], [-6.19, 5.36, 10.07], [-6.19, 7.15, 11.32], [-4.64, 6.26, 13.55], [-6.19, 7.15, 15.81], [-6.2, 5.37, 17.07], [-4.6, 6.24, 18.26], [-7.74, -6.26, 6.62], [-9.29, 3.57, 8.83], [-0.0, 0.0, 10.07], [-7.74, -6.26, 11.32], [-9.29, 3.58, 13.55], [-7.73, -6.27, 15.78], [-3.1, 10.71, 17.08], [-9.31, 3.58, 18.28], [-1.54, 4.47, 6.62], [-7.74, -4.47, 8.83], [-1.55, 2.68, 10.07], [-1.55, 4.47, 11.32], [-7.74, -4.47, 13.55], [-1.54, 4.47, 15.76], [-1.55, 2.67, 17.02], [-7.77, -4.48, 18.23], [-3.09, 7.15, 6.62], [-9.29, -1.79, 8.83], [-3.1, 5.36, 10.07], [-3.1, 7.15, 11.32], [-9.29, -1.79, 13.55], [-3.09, 7.17, 15.78], [-3.1, 5.37, 17.02], [-9.28, -1.82, 18.22], [-1.54, -0.9, 6.62], [-3.1, 8.94, 8.83], [-4.65, 8.05, 10.07], [-1.55, -0.89, 11.32], [-3.1, 8.94, 13.55], [-1.54, -0.89, 15.8], [-4.64, 8.05, 17.08], [-3.09, 8.92, 18.29], [-1.45, 4.59, 31.78], [-3.45, 3.19, 28.32], [-1.45, 4.58, 24.8], [-3.48, 3.18, 21.16], [-3.22, 0.76, 31.78], [-5.21, -0.64, 28.32], [-3.22, 0.75, 24.82], [-5.15, -0.67, 21.19], [-6.76, -6.91, 31.78], [-1.01, -0.26, 28.32], [-6.76, -6.91, 24.82], [-1.03, -0.26, 21.21], [-4.99, -3.08, 31.78], [-6.98, -4.47, 28.32], [-4.99, -3.09, 24.81], [-6.97, -4.47, 21.19], [-3.88, 8.03, 31.78], [-5.88, 6.64, 28.32], [-3.88, 8.03, 24.81], [-5.89, 6.63, 21.19], [-7.42, 0.37, 31.78], [-9.42, -1.03, 28.32], [-7.43, 0.36, 24.81], [-9.42, -1.02, 21.17], [-5.65, 4.2, 31.78], [-7.65, 2.8, 28.32], [-5.65, 4.19, 24.81], [-7.66, 2.77, 21.22]], "relaxed_positions_A": [[-6.19, -3.58, 6.62], [-4.65, -4.47, 8.83], [-6.19, -5.36, 10.07], [-6.19, -3.58, 11.32], [-4.64, -4.47, 13.55], [-6.17, -3.57, 15.79], [-6.19, -5.37, 17.05], [-4.66, -4.49, 18.28], [-7.74, -0.9, 6.62], [-6.19, -1.79, 8.83], [-7.74, -2.68, 10.07], [-7.74, -0.89, 11.32], [-6.19, -1.79, 13.55], [-7.73, -0.88, 15.79], [-7.74, -2.69, 17.03], [-6.21, -1.82, 18.27], [-9.29, 1.79, 6.62], [-7.74, 0.89, 8.83], [-9.29, 0.0, 10.07], [-9.29, 1.79, 11.32], [-7.74, 0.89, 13.55], [-9.28, 1.8, 15.79], [-9.29, 0.0, 17.05], [-7.75, 0.87, 18.28], [-4.64, -0.9, 6.62], [-3.1, -1.79, 8.83], [-4.65, -2.68, 10.07], [-4.64, -0.89, 11.32], [-3.1, -1.79, 13.55], [-4.64, -0.89, 15.81], [-4.64, -2.68, 17.08], [-3.1, -1.79, 18.31], [-6.19, 1.79, 6.62], [-4.65, 0.89, 8.83], [-6.19, 0.0, 10.07], [-6.19, 1.79, 11.32], [-4.64, 0.89, 13.55], [-6.2, 1.79, 15.8], [-6.19, -0.01, 17.07], [-4.66, 0.9, 18.28], [-7.74, 4.47, 6.62], [-6.19, 3.57, 8.83], [-7.74, 2.68, 10.07], [-7.74, 4.47, 11.32], [-6.19, 3.58, 13.55], [-7.73, 4.47, 15.8], [-7.74, 2.68, 17.07], [-6.19, 3.58, 18.27], [-3.09, 1.79, 6.62], [-1.55, 0.89, 8.83], [-3.1, 0.0, 10.07], [-3.1, 1.79, 11.32], [-1.55, 0.89, 13.55], [-3.1, 1.78, 15.79], [-3.11, -0.01, 17.07], [-1.57, 0.91, 18.25], [-4.64, 4.47, 6.62], [-3.1, 3.57, 8.83], [-4.65, 2.68, 10.07], [-4.64, 4.47, 11.32], [-3.1, 3.58, 13.55], [-4.65, 4.48, 15.78], [-4.65, 2.69, 17.04], [-3.1, 3.59, 18.21], [-6.19, 7.15, 6.62], [-4.65, 6.26, 8.83], [-6.19, 5.36, 10.07], [-6.19, 7.15, 11.32], [-4.64, 6.26, 13.55], [-6.19, 7.16, 15.81], [-6.19, 5.37, 17.06], [-4.62, 6.24, 18.26], [-7.74, -6.26, 6.62], [-9.29, 3.57, 8.83], [-0.0, 0.0, 10.07], [-7.74, -6.26, 11.32], [-9.29, 3.58, 13.55], [-7.73, -6.26, 15.78], [-3.1, 10.72, 17.06], [-9.31, 3.57, 18.27], [-1.54, 4.47, 6.62], [-7.74, -4.47, 8.83], [-1.55, 2.68, 10.07], [-1.55, 4.47, 11.32], [-7.74, -4.47, 13.55], [-1.54, 4.48, 15.76], [-1.56, 2.68, 17.02], [-7.77, -4.49, 18.22], [-3.09, 7.15, 6.62], [-9.29, -1.79, 8.83], [-3.1, 5.36, 10.07], [-3.1, 7.15, 11.32], [-9.29, -1.79, 13.55], [-3.1, 7.17, 15.79], [-3.09, 5.37, 17.02], [-9.29, -1.82, 18.22], [-1.54, -0.9, 6.62], [-3.1, 8.94, 8.83], [-4.65, 8.05, 10.07], [-1.55, -0.89, 11.32], [-3.1, 8.94, 13.55], [-1.55, -0.89, 15.8], [-4.65, 8.05, 17.07], [-3.09, 8.93, 18.27], [-1.47, 4.59, 31.98], [-3.46, 3.19, 28.52], [-1.45, 4.57, 24.95], [-3.45, 3.13, 21.3], [-3.24, 0.76, 31.98], [-5.23, -0.64, 28.52], [-3.22, 0.75, 24.94], [-5.22, -0.67, 21.31], [-6.78, -6.9, 31.98], [-1.03, -0.26, 28.52], [-6.76, -6.91, 24.94], [-1.01, -0.29, 21.31], [-5.01, -3.07, 31.98], [-7.0, -4.47, 28.52], [-4.99, -3.09, 24.94], [-6.98, -4.46, 21.3], [-3.9, 8.04, 31.98], [-5.89, 6.64, 28.52], [-3.88, 8.02, 24.94], [-5.9, 6.6, 21.3], [-7.44, 0.37, 31.98], [-9.43, -1.03, 28.52], [-7.43, 0.36, 24.93], [-9.45, -1.05, 21.3], [-5.67, 4.21, 31.98], [-7.66, 2.81, 28.52], [-5.65, 4.18, 24.94], [-7.65, 2.78, 21.3]], "largest_force_eV_per_A": 0.055}, "run_times": ["structure search with the learned potential PET-MAD and D3 (132 atoms): 110 s on 16 vCPUs (AMD EPYC).", "r²SCAN+rVV10 relaxation of a slab in our DFT code, 3 runs (28 to 132 atoms): 63 to 1,477 s each on 16 vCPUs (AMD EPYC).", "r²SCAN+rVV10 single point of a slab in our DFT code, 3 runs (28 to 132 atoms): 70 to 2,718 s each on 16 vCPUs (AMD EPYC, Intel Xeon).", "r²SCAN+rVV10 relaxation of a slab in our DFT code, 2 runs (104 atoms): 88 to 91 s each on 16 vCPUs (AMD EPYC).", "r²SCAN+rVV10 single point of a slab in our DFT code, 2 runs (104 atoms): 123 to 126 s each on 16 vCPUs (AMD EPYC, Intel Xeon)."]}